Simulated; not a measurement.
{"formula": "TaIrB", "space_group": "Pmma", "property": "relaxed structure and formation energy", "method": {"name": "r²SCAN", "program": "dft", "known_error": "On alloys and other crystals with few anions or none in our tests, it missed measured formation enthalpies by 0.05 eV per atom and volumes by 1.5% on average. Its competing phases and elements may have used any of our builds. Put on one zero, their energies agreed within 0.13 meV per atom in nine of ten, but about one magnetic run in fifty ended in another state."}, "notes": ["A learned potential took the relaxation's first steps, and DFT finished it. No distortion of lower symmetry was looked for, except any that an order of spins or orbitals brings, so the crystal may be unstable against one.", "The values with spin–orbit coupling rest on a further run, with no atom moved. All the others leave it out.", "The hull is built from a list of measured and predicted phases of these elements, in the same method. Most of those were relaxed by a learned potential and then loosely by DFT, which in a few left the potential's cell as it was.", "In our tests the cohesive energies of 22 transition metals missed by 0.4 eV per atom on average, and a compound carries its elements' errors in proportion.", "The states at the Fermi level are averaged over about 0.1 eV.", "A label such as Ta1 counts that element's sites, in the structure's order.", "The formation energy is relative to bcc Ta, fcc Ir and α-rhombohedral B.", "Our list of phases has no other structure of this formula, so none was compared."], "values": {"formation_energy_eV_per_atom": -0.684, "energy_above_hull_meV_per_atom": 95, "cohesive_energy_eV_per_atom": 7.77, "band_gap_eV": 0.0, "states_at_fermi_level_per_eV_per_atom": 0.33, "unenhanced_sommerfeld_coefficient_mJ_per_K2_per_mol_of_atoms": 0.78, "density_g_per_cm3": 17.12, "volume_Å3_per_atom": 12.41, "magnetic_order": "none", "formation_energy_with_spin_orbit_eV_per_atom": -0.684, "band_gap_with_spin_orbit_eV": 0.0, "states_at_fermi_level_with_spin_orbit_per_eV_per_atom": 0.33, "dimensions_of_bonding": 3, "is_polar": false, "nearest_neighbours_Å": {"B–B": 1.9, "Ir–B": 2.27, "Ta–B": 2.45}, "neighbours": {"Ta1": "5 B (4 at 2.52 and 1 at 2.57 Å), 6 Ir (2 at 2.71 and 4 at 2.77 Å) and 4 Ta (2 at 3.08 and 2 at 3.14 Å)", "Ta2": "5 B (2 at 2.45, 2 at 2.46 and 1 at 2.53 Å), 6 Ir (2 at 2.73, 2 at 2.81 and 2 at 2.91 Å) and 6 Ta at 2.86 to 3.51 Å", "Ir1": "4 B at 2.27 Å, 2 Ir at 2.69 Å and 6 Ta (2 at 2.71 and 4 at 2.81 Å) [IrB₄ tetrahedron, angles 98 to 115°]", "Ir2": "3 B (1 at 2.30 and 2 at 2.37 Å), 3 Ir (1 at 2.65, 1 at 2.69 and 1 at 2.75 Å) and 6 Ta (2 at 2.73, 2 at 2.77 and 2 at 2.91 Å)", "B1": "6 Ir (2 at 2.27 and 4 at 2.37 Å) and 3 Ta (2 at 2.53 and 1 at 2.57 Å) [BIr₆Ta₃ tricapped trigonal prism]", "B2": "1 B at 1.90 Å, 2 Ir at 2.27 and 2.30 Å and 6 Ta (2 at 2.45, 2 at 2.46 and 2 at 2.52 Å)"}, "lowest_mixture_of_other_formulas": [{"formula": "TaIr3", "space_group": "Pm-3m", "share_of_atoms": 0.444, "formation_energy_eV_per_atom": -0.751, "structure_is_from": "the Materials Project"}, {"formula": "Ta3B4", "space_group": "Immm", "share_of_atoms": 0.438, "formation_energy_eV_per_atom": -0.827, "structure_is_from": "the Materials Project"}, {"formula": "Ta5B12", "space_group": "R-3m", "share_of_atoms": 0.118, "formation_energy_eV_per_atom": -0.711, "structure_is_from": "our own calculations"}], "energy_above_that_mixture_meV_per_atom": 95}, "structure": {"cell": {"a": 10.461, "b": 3.508, "c": 6.09}, "sites": [["Ta", "2e", 0.25, 0, 0.1452], ["Ta", "4i", 0.041, 0, 0.7759], ["Ir", "2f", 0.25, 0.5, 0.8051], ["Ir", "4j", 0.1233, 0.5, 0.4212], ["B", "2e", 0.25, 0, 0.568], ["B", "4j", 0.086, 0.5, 0.0486]], "relaxed_in": "r²SCAN", "before_relaxation": {"source": "a calculated one from the Alexandria database", "space_group": "Pmma", "cell": {"a": 10.536, "b": 3.515, "c": 6.141}, "sites": [["Ta", "2e", 0.25, 0, 0.1461], ["Ta", "4i", 0.0411, 0, 0.7771], ["Ir", "2f", 0.25, 0.5, 0.8048], ["Ir", "4j", 0.1232, 0.5, 0.4222], ["B", "2e", 0.25, 0, 0.5675], ["B", "4j", 0.0858, 0.5, 0.0487]]}}, "notes_on_the_results": {"notes": ["No lower state came from starting with parallel spins."]}, "run_times": {"relaxation_and_ground_state": ["The learned potential PET-MAD, first guess at the structure, which DFT may not use (18 atoms): 10 s on 4 vCPUs (Intel Xeon).", "r²SCAN single point, 2 runs (18 atoms): 18 s (150 k-points, light settings) and 30 s (48 k-points, spin-polarised) on 4 vCPUs (Intel Xeon).", "r²SCAN single point, 3 runs (18 atoms): from 9 s (150 k-points, spin-polarised, light settings) to 15 s (392 k-points) on 16 vCPUs (Intel Xeon), summing to 36 s.", "r²SCAN relaxation (18 atoms, 162 k-points, 6 steps): 19 s on 16 vCPUs (Intel Xeon).", "r²SCAN single point with band energies (18 atoms, 210 k-points, bands at 176 k-points): 24 s on 16 vCPUs (Intel Xeon).", "r²SCAN single point with density of states (18 atoms, 96 k-points, 768-point k-mesh for the density of states): 25 s on 16 vCPUs (Intel Xeon).", "r²SCAN+SOC single point with density of states (18 atoms, 96 k-points, 768-point k-mesh for the density of states): 71 s on 16 vCPUs (Intel Xeon).", "Together these used 51 vCPU-minutes."]}}